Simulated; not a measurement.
{"formula": "Rb2LiPbBr5", "space_group": "Cmc2_1", "property": "effective masses", "method": {"name": "r²SCAN+rVV10 without spin–orbit coupling or phonons, as the bare bands' conductivity masses, averaged over each edge's carriers at 300 K", "program": "The DFT code and BoltzTraP2 26.3.1", "known_error": "Without spin–orbit coupling, masses in compounds of Tl, Pb, Bi, Po or At can be far off, and in our tests on two lead chalcogenides were about four times the measured ones or more."}, "notes": ["A carrier's mass is the harmonic mean over directions.", "The distance to the next band is the least at one k-point, among the states within 0.1 eV of the edge.", "Spin–orbit coupling on its heavy atoms can change the masses markedly.", "Values are capped at 50 mₑ. A heavier mass is only rough, and the interpolation's noise can make it far too light.", "Coordinates of k are in the reciprocal axes of the conventional cell.", "The remaining notes are on the crystal's structure and ground state.", "Without spin–orbit coupling, the gap in r²SCAN+rVV10 of a halide of Tl or Pb is typically about 10% too narrow.", "With spin–orbit coupling a gap in r²SCAN+rVV10 is usually too narrow, so it needn't be nearer the real one than the gap without."], "caution": "The crystal's structure or ground state is in some doubt; see the notes after the results.", "structure": {"cell": {"a": 4.516, "b": 19.106, "c": 13.858}, "sites": [["Rb", "4a", 0, 0.1072, 0], ["Rb", "4a", 0, 0.1274, 0.3585], ["Li", "4a", 0, 0.4539, 0.2578], ["Pb", "4a", 0, 0.1984, 0.662], ["Br", "4a", 0, 0.037, 0.6728], ["Br", "4a", 0, 0.2905, 0.0157], ["Br", "4a", 0, 0.3157, 0.3126], ["Br", "4a", 0, 0.3507, 0.6775], ["Br", "4a", 0, 0.4931, 0.9176]], "relaxed_in": "r²SCAN+rVV10", "starting_structure": "a calculated one from the Alexandria database"}, "values": {"electron_mass_mₑ": 0.81, "electron_masses_by_direction_mₑ": {"along a": 0.31, "along c": 1.9, "along b": "over 50"}, "electron_density_of_states_mass_mₑ": 2.0, "effective_density_of_conduction_states_at_300_K_per_cm3": 7.3e+19, "conduction_bottom_at": "zone-boundary point k = (0, 1, 0)", "distance_to_the_next_conduction_band_eV": 0.0, "hole_mass_mₑ": 1.6, "hole_masses_by_direction_mₑ": {"along b": 0.91, "along a": 2.0, "along c": 3.4}, "hole_density_of_states_mass_mₑ": 2.6, "effective_density_of_valence_states_at_300_K_per_cm3": 1.1e+20, "valence_top_at": "near k = (0.25, 1, 0)", "distance_to_the_next_valence_band_eV": 0.0}, "ground_state": {"method": "r²SCAN+rVV10", "program": "dft", "energy_above_hull_meV_per_atom": 8, "magnetic_order": "none"}, "notes_on_the_results": {"notes": ["Electrons, whose edge lies at the zone-boundary point k = (0, 1, 0): 0.31 mₑ along a, 1.92 along c and 300 along b, with a harmonic mean of 0.81. Their density-of-states mass, with all bands and valleys, is 2.03 mₑ. At the edge's own wavevector, the next band lies 0.24 eV higher. Among the states within 0.1 eV of the edge, that vertical distance falls to zero.", "The remaining notes are on the crystal's structure and ground state.", "The crystal's relaxation moved far from the starting structure."]}, "run_times": {"this_property": ["r²SCAN+rVV10 single point with band energies, 6 runs (18 atoms, 20 k-points): from 9 s (bands at 28 k-points) to 44 s (bands at 320 k-points) on 16 vCPUs (AMD EPYC), summing to 3.0 min.", "r²SCAN+rVV10 single point with band energies (18 atoms, 20 k-points, bands at 1 k-point): 14 s on 4 vCPUs (AMD EPYC).", "BoltzTraP2, band interpolation and Boltzmann transport (18 atoms, 8 bands, 526 irreducible k-points): 15 s on 4 vCPUs (AMD EPYC).", "Together these used 50 vCPU-minutes."]}}